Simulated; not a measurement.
{"fragment": "Ir(cyclo[CCH2CH2CHCHCH2CH2CH])(MeCp)", "formula": "IrC14H18", "covered_by": "O*, 8 in the cell, or 5.0 a nm²", "abbreviations": {"MeCp": "methylcyclopentadienyl, C6H7"}, "face": "Ir(111)", "about": "Part of a network of reactions for the thermal atomic layer deposition of Ir on itself. The slab was cut from the crystal at rev-vdW-DF2's lattice (a = 3.859 Å), and is 11.1 Å thick, with its lowest 67% of atoms held. In rev-vdW-DF2's tests of this slab with Cl, CO and an adatom, a finer k-mesh than the energies' moved an energy of adsorption by up to 0.02 eV (1.0%), a wider cell (where the site was the same) by 0.05 eV (2.3%), and more held layers by 0.06 eV (2.9%), where the percentages are of those energies' mean size.", "method": "Plane-wave PAW DFT in our DFT code. rev-vdW-DF2 made the structures and vibrations, from starts that learned potentials proposed, and r²SCAN+rVV10, optB88-vdW and RPBE are single points on those structures. optB88-vdW is close kin to rev-vdW-DF2, so their agreement shows little. RPBE has no dispersion, so it binds large fragments too weakly, to the slab and to each other. A star marks what is adsorbed. Energies are electronic, with no zero-point energy unless they say so. PET-MAD ran with D3 dispersion. The slab is Ir150, with its lowest 100 atoms held, in a cell of 1.61 nm² by 30 Å, with a dipole correction. Its k-mesh is 2×2 shifted for structures and 3×3 shifted for energies, which are extrapolated from a Gaussian smearing of 0.2 eV. Each energy had a search for lower electronic states. rev-vdW-DF2's also tested for a magnet, and the other methods have spin only where it found one. In a bond or a structure the slab's atoms are marked (s) and the layer's (l), and z is from the slab's highest atom under the layer alone. Atoms count as bonded within 1.22 times the sum of their covalent radii plus 0.1 Å, and hollows of different stacking aren't told apart. Wavenumbers are with the slab held still, so by the reduced mass the stretch of a bond to one of its atoms is too low, by up to about half where that atom is much the lighter. The layer is held still too, so the stretch of a heavy atom's bond to one of its light atoms can be several times too low. The layer's copies are spectators, and whatever the equation names is added to them. Every structure has that same count, which stay whole on the slab but are arranged anew, and its energy is taken against the layer alone, as its own search arranged it, which needn't be the lowest way. What is added can squeeze the spectators into the rest of a small cell, which can cost more than on a wide face at this coverage. Only a metal atom that is added, bare or in a complex, may bond to spectators, and not if one of its ligands is their like. Any other bond to one counts as another species, and so as another step. Whether such a layer would form, or last at a process's temperature, isn't tested here.", "the_layer_alone_in_rev-vdW-DF2": {"copies_by_their_bonds": {"O to 3 Ir": 8}}, "known_errors": ["Against 9 binding energies of H, O and small molecules on Ru, Rh and Ir, derived from measurements, the mean absolute error was 0.33 eV (29% of the mean size) in rev-vdW-DF2, 0.49 (43%) in r²SCAN+rVV10, 0.33 (29%) in optB88-vdW and 0.29 (25%) in RPBE. In rev-vdW-DF2, all of them were too strong. RPBE's error is mostly that of NH₃ and two alkanes, which it binds too weakly or not at all. In rev-vdW-DF2, 7 differences between them of over 0.2 eV (0.61 on average) were 25% off, and 100% had the right sign. So rev-vdW-DF2 missed our pass mark (0.2 eV and 25%, with differences under 50% off and 85% right in sign). Trends between faces are barely tested. No measured case had a halogen, a precursor or a large ligand, or was on Mo or a compound.", "In all 26 whole reactions that were checked against tabulated enthalpies (of metal halides, carbonyls and RuO₄), all four methods put the way from the gaseous precursor to the film too far uphill, by a mean 1.6 to 1.9 eV a molecule (47% to 57% of the mean size). Their spread doesn't show this error, and how it's shared among the steps is unknown.", "That check is of clean faces. Among spectators only two values were checked, water's binding among O on Ru and CO's barrier to burning among O on Rh (with 0.44 of a layer, against the measured 0.5), and the mean absolute error was 0.18 eV (20% of the mean size) in rev-vdW-DF2, 0.33 (37%) in r²SCAN+rVV10, 0.18 (21%) in optB88-vdW and 0.27 (30%) in RPBE. These are too few for a pass.", "A lower arrangement may exist. A fragment that is no step's reactant has seldom had such a start.", "Of 161 random states and tops on covered faces, a search twice as long from another seed found one lower by over 0.1 eV for 29 (18%), by 1.12 eV at most, and only a higher one for 25. It found one for 1 of the 2 that had none.", "In 14 random cases with no spin in the narrower cells, VASP's r²SCAN+rVV10 gave the saddles' heights over their two ends within 0.008 eV of this program's on average (1.0% of their mean size), and 0.04 eV at worst."], "search": "The learned potential PET-MAD relaxed 73 starts, and then 48 changes to the lowest. Some were set aside, as it bonded to a spectator (4 starts); it broke up (2 starts). Another learned potential relaxed the lowest again. DFT relaxed 4 of the proposed structures.", "reaction": "Ir(solid) + 14 CH4(g) → Ir(cyclo[CCH2CH2CHCHCH2CH2CH])(MeCp)* + 19 H2(g)", "its_energy_eV": {"covered": {"rev-vdW-DF2": 12.02, "r²SCAN+rVV10": 13.11, "optB88-vdW": 12.01, "RPBE": 17.48, "range": "5.47 eV, 40% of their mean size (1.10 eV without RPBE)", "signs": "agree"}, "clean": {"rev-vdW-DF2": 11.35, "r²SCAN+rVV10": 12.56, "optB88-vdW": 11.4, "RPBE": 16.49}}, "rise_from_the_clean_face_eV": {"rev-vdW-DF2": 0.66, "r²SCAN+rVV10": 0.55, "optB88-vdW": 0.6, "RPBE": 0.99, "range": "0.44 eV, 63% of their mean size (0.11 eV without RPBE)", "signs": "agree"}, "in_rev-vdW-DF2": {"bonded": "Ir to 4 Ir; C to 1 Ir (×5)", "bonded_on_the_clean_face": "Ir to 4 Ir; C to 1 Ir (×5)", "bonds_to_the_slab_Å": {"Ir1–Ir(s)": [2.57, 2.6, 2.94, 2.97], "C6–Ir(s)": [2.23], "C9–Ir(s)": [2.17], "C11–Ir(s)": [2.12], "C13–Ir(s)": [2.23], "C15–Ir(s)": [2.04]}, "own_bonds_Å": {"C2–C6": 1.5, "Ir1–C7": 2.14, "C6–C7": 1.51, "C7–C9": 1.51, "C9–C11": 1.52, "C6–C13": 1.44, "C11–C13": 1.48, "Ir1–C15": 2.2, "Ir1–C16": 2.15, "C15–C16": 1.44, "C16–C18": 1.52, "C18–C21": 1.55, "Ir1–C24": 2.2, "C21–C24": 1.53, "Ir1–C26": 2.23, "C24–C26": 1.42, "C26–C28": 1.51, "C15–C31": 1.52, "C28–C31": 1.53}, "bader_charge_e": 0.21, "bader_charges_e": {"Ir1": 0.4, "C2": 0.03, "C6": -0.05, "C7": -0.09, "C9": -0.09, "C11": -0.09, "C13": -0.1, "C15": -0.19, "C16": -0.08, "C18": 0.05, "C21": 0.05, "C24": -0.08, "C26": -0.08, "C28": 0.04, "C31": 0.04}, "work_function_eV": {"the_layer_alone": 6.11, "with_it": 4.63}, "wavenumbers_cm-1": "63 75 97 117 134 144 155 172 196 214 219 235 259 268 289 332 347 357 369 388 433 436 440 475 539 558 582 618 648 663 687 733 788 794 795 844 851 863 875 877 881 893 899 925 956 957 970 977 991 995 999 1000 1033 1043 1068 1129 1136 1151 1167 1190 1197 1199 1209 1217 1224 1262 1264 1272 1296 1308 1348 1351 1357 1360 1373 1415 1424 1430 1433 1441 1459 2706 2900 2912 2914 2918 2948 2968 2971 2978 2982 2989 2998 3010 3019 3024 3026 3040 3051", "to_the_nearest_spectators_Å": ["H27–O(l) 2.42", "H5–O(l) 2.56", "H14–O(l) 2.60"], "structure_Å": "Ir1 0.00 0.00 1.97; C2 -2.85 2.51 3.02; H3 -2.92 2.33 4.11; H4 -3.67 3.19 2.74; H5 -1.90 3.02 2.82; C6 -2.95 1.18 2.32; C7 -2.00 0.07 2.71; H8 -1.96 0.04 3.81; C9 -2.64 -1.18 2.12; H10 -2.37 -2.13 2.60; C11 -4.12 -0.90 1.96; H12 -4.82 -1.51 2.56; C13 -4.23 0.57 2.06; H14 -5.16 1.07 2.33; C15 1.87 1.14 2.22; C16 0.78 1.77 2.91; H17 0.32 2.65 2.44; C18 0.63 1.71 4.42; H19 1.39 2.36 4.90; H20 -0.34 2.17 4.66; C21 0.67 0.28 5.00; H22 1.66 0.06 5.44; H23 -0.05 0.21 5.83; C24 0.33 -0.82 3.98; H25 -0.53 -1.44 4.26; C26 1.27 -1.44 3.12; H27 1.04 -2.46 2.80; C28 2.73 -1.06 3.06; H29 3.16 -1.50 2.12; H30 3.28 -1.54 3.88; C31 2.96 0.46 3.04; H32 2.97 0.88 4.05; H33 3.94 0.68 2.61; Ir(s) -1.93 -1.21 0.07; Ir(s) 0.78 -1.22 -0.19; Ir(s) -0.64 1.27 -0.17; Ir(s) 2.04 1.14 0.19; Ir(s) -3.34 1.22 0.12; Ir(s) -4.64 -1.18 -0.08; O(l) 0.71 -4.27 1.23; O(l) -1.99 5.04 1.24; O(l) -7.39 0.31 1.22"}, "doubts": ["Some of these results are doubtful; see the notes after them."], "notes_on_the_results": {"doubts": ["Ir(cyclo[CCH2CH2CHCHCH2CH2CH])(MeCp)* has a ring that lies on the surface, and holds its Ir by only one carbon, so it's well on the way to splitting.", "Ir(cyclo[CCH2CH2CHCHCH2CH2CH])(MeCp)* on the clean face has a ring that lies on the slab, and holds its Ir by only one carbon, so it's well on the way to splitting."]}, "run_times": ["a search for a fragment's layers with the learned potential PET-MAD (179 atoms): 2,130 s on 16 vCPUs (AMD EPYC).", "anneals by molecular dynamics, and relaxations with a learned potential, and not DFT (158 atoms): 141 s on one shared H100.", "relaxations with a learned potential, and not DFT, 2 runs (158 to 191 atoms): 1 s each on one shared H100.", "rev-vdW-DF2 relaxation of a slab in our DFT code, 8 runs (158 to 191 atoms): 162 to 967 s each on 16 vCPUs (AMD EPYC).", "a run of our DFT code that needed more memory, 3 runs (158 to 191 atoms): 214 to 442 s each on 16 vCPUs (AMD EPYC).", "rev-vdW-DF2 single point on a slab in our DFT code, with a search for lower electronic states, 3 runs (158 to 191 atoms): 683 to 1,014 s each on 32 vCPUs (AMD EPYC).", "a search for a fragment's poses with the learned potential PET-MAD (183 atoms): 1,845 s on 16 vCPUs (AMD EPYC).", "a search for a fragment's poses among spectators with the learned potential PET-MAD (191 atoms): 1,098 s on 16 vCPUs (Intel Xeon).", "r²SCAN+rVV10 single point on a slab in our DFT code, with a search for lower electronic states, 2 runs (158 to 191 atoms): 910 to 3,546 s each on 16 vCPUs (AMD EPYC, Intel Xeon).", "optB88-vdW single point on a slab in our DFT code, with a search for lower electronic states, 2 runs (158 to 191 atoms): 245 to 325 s each on 16 vCPUs (AMD EPYC).", "RPBE single point on a slab in our DFT code, with a search for lower electronic states, 2 runs (158 to 191 atoms): 226 to 229 s each on 16 vCPUs (AMD EPYC, Intel Xeon).", "rev-vdW-DF2 single point on a slab in our DFT code, with a search for lower electronic states (158 atoms): 134 s on 16 vCPUs (AMD EPYC).", "rev-vdW-DF2 force constants of an adsorbate by finite differences in our DFT code, 6 runs (191 atoms): 2,114 to 4,923 s each on 16 vCPUs (AMD EPYC, Intel Xeon)."]}